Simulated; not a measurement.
{"material": "amorphous SiO₂/largely crystalline HfO₂ with an oxide layer of 50% Nd and 50% P", "family": "dipole layers between amorphous silica and largely crystalline hafnia", "design": {"dopant": "Nd", "codopant": "P", "share": 50}, "added_cations_1e14_per_cm2": {"Nd": 3.63, "P": 3.63}, "method": "Learned potentials made this structure. NEP89 quenched the two films, and PET-MAD relaxed them, and then, with every mass set to 25 u, melted the middle of the stack at 5000 K, held it at 3200 K for 4.5 ps, cooled it to 1400 K in 9 ps and then to 100 K, and relaxed it. r²SCAN in our DFT code at 500 eV (PAW, Γ point, dipole correction) then relaxed it for up to 12 steps, towards 0.12 eV/Å. Atoms tagged 0 stayed where the potentials put them, and those tagged 2 moved as one body. The undoped stacks' and crystalline oxides' values were calculated beforehand in our DFT code, with the same PAW files. A threshold shift is the vacuum step of a blank, which is the same stack with a layer of HfO₂, less this stack's. The learned potential is poor for open 4f shells, so it melted La in place of Nd, and only the DFT relaxation tells the two apart. There Nd is trivalent, with its 4f electrons held in the core, so their levels are left out of the gap. In trials with P alone, no chain of bonds joined the silica to the hafnia in 3 of 16 cells. The shift of such a cell is that of two separate faces with the oxide between them, and not of a bonded gate stack.", "check_against_measurements": "This method missed its check: for six elements, differences between mean shifts were 0.32 V off, where 0.25 was allowed and predicting no change gives 0.44. That supports a large change's direction, and not its size. The other quantities are unchecked. No measured shift was compared for Nd. No measured shift was compared for P.", "limits": "There is no silicon channel, gate metal or fixed charge, and the layer was put at the interface by hand. The potentials have no explicit long-range electrostatics. PET-MAD's energies favour large dipoles more than r²SCAN's do, so it probably exaggerates differences between layers. The slab's free faces can set its gap. The melt's height is fixed by an assumed volume for each oxide, which the added thickness mostly repeats.", "note": "This is one small glass. Its step scatters from glass to glass by 0.6 to 1.2 V, depending on the layer, so only the mean of many is a prediction. A state's shares are as our DFT code divides it among the atoms, and another division would give other shares.", "caution": "Some of these results are doubtful; see the notes after them.", "zero_of_the_shifts": "The blank only adds HfO₂ to HfO₂, which should shift nothing, yet its vacuum step lies 0.26 ± 0.05 V from that of the stack with no layer, for an unknown cause. So the zero of these shifts is unsure by about that much, and those from the blank were mostly more negative than the measured ones.", "threshold_shift_of_all_cells_V": {"mean": -0.519, "standard_error": 0.081, "cells": 128, "mean_from_the_stack_with_no_layer": -0.254}, "r2SCAN": {"vacuum_step_hafnia_less_silica_eV": -1.648, "slab_gap_eV": 3.297, "highest_filled_state_shares": {"Si": 0.04, "O": 0.96, "Hf": 0.0, "Nd": 0.0, "P": 0.0}, "lowest_empty_state_shares": {"Si": 0.0, "O": 0.47, "Hf": 0.53, "Nd": 0.0, "P": 0.0}, "threshold_shift_V": 0.488, "largest_force_left_eV_per_angstrom": 0.721, "dopants": {"Nd": {"effective_coordination_number": 5.9, "oxygen_bond_angstrom": 2.396, "share_of_its_oxygens_on_Si": 0.41, "share_of_its_oxygens_on_Hf": 0.32}, "P": {"effective_coordination_number": 3.88, "oxygen_bond_angstrom": 1.535, "share_of_its_oxygens_on_Si": 0.38, "share_of_its_oxygens_on_Hf": 0.25}}, "Si_O_Si_bridges": 42, "oxygens_on_one_Si": 12, "O_O_bonds": 0}, "structure_from_the_learned_potentials": {"cell_angstrom": [10.5, 10.5, 30.0], "elements": "Si Si O O Si O Si O Si Si O O O O O O Si O O Si O O Si O O O O O Si O O O O Si O O Si Si O O Si O Si Si O O Si Si O O O O O O Si O O O O O O O Si O O Si O Si Si O O Si O O O O O O Hf O Hf O O O Hf O O O O O O O Hf O O Hf O O O Hf O Hf Hf Hf Hf O Hf O Hf Hf O Hf O O O O O Hf O O Hf Hf O O Hf Hf O O O O O O O O O Hf Hf O O O Hf O Hf Hf O O O Nd O O O P O P O O Nd O P O Nd O O Nd P O O O", "tags": "010100001110000111011110010011111110011000011100010101100011100111101110222111122111211111221222111121221221211221212112212121111211122211211112111111111111111111111111", "positions_angstrom": [[4.026, 0.804, 6.035], [8.11, 3.244, 12.104], [7.85, 9.579, 5.189], [8.019, 6.221, 9.676], [6.425, 9.243, 5.946], [7.815, 1.216, 8.403], [9.622, 6.257, 5.864], [5.628, 2.714, 8.682], [5.169, 7.988, 11.21], [2.572, 2.281, 10.574], [9.024, 6.515, 16.439], [0.784, 2.546, 5.344], [5.471, 4.987, 5.395], [0.204, 5.222, 5.164], [9.85, 6.064, 7.483], [5.817, 7.564, 9.76], [6.752, 1.86, 9.501], [3.942, 8.961, 10.794], [6.724, 6.075, 7.456], [6.54, 6.286, 9.076], [10.058, 4.534, 9.518], [3.813, 3.349, 10.228], [9.187, 5.5, 10.522], [9.876, 7.841, 5.517], [8.093, 5.905, 5.354], [9.759, 6.752, 13.993], [2.8, 4.302, 5.283], [1.184, 4.244, 7.357], [9.791, 8.295, 13.581], [5.946, 0.681, 10.309], [1.452, 6.321, 9.182], [2.036, 2.008, 9.092], [8.011, 0.263, 17.006], [4.688, 3.945, 8.967], [5.541, 5.116, 9.66], [3.598, 0.368, 7.568], [8.024, 10.09, 8.312], [1.327, 6.794, 10.787], [2.328, 5.972, 11.689], [4.524, 2.376, 5.879], [1.084, 0.961, 5.647], [5.212, 10.276, 5.562], [9.383, 9.387, 5.759], [9.078, 10.031, 11.268], [8.464, 4.787, 11.752], [2.703, 0.718, 11.207], [1.238, 4.073, 5.745], [2.177, 0.593, 8.357], [4.113, 4.438, 7.536], [6.913, 3.308, 13.28], [6.049, 7.687, 5.548], [4.801, 6.9, 12.338], [2.629, 0.649, 5.166], [8.445, 9.594, 9.812], [7.198, 3.796, 14.811], [6.734, 9.429, 7.549], [9.28, 9.691, 7.364], [1.032, 0.646, 7.235], [7.47, 2.735, 10.667], [1.799, 3.161, 11.629], [1.526, 8.39, 11.242], [10.432, 10.447, 5.066], [4.257, 4.004, 5.978], [7.904, 0.4, 12.025], [10.25, 6.556, 11.112], [2.484, 9.605, 10.714], [1.952, 9.78, 9.214], [0.467, 5.274, 8.377], [6.336, 0.111, 11.792], [10.465, 0.278, 11.363], [9.162, 8.655, 12.196], [6.55, 6.152, 5.862], [5.424, 9.768, 24.122], [7.89, 8.349, 22.78], [2.874, 9.891, 24.236], [3.489, 2.21, 13.569], [4.445, 6.647, 19.346], [6.016, 1.503, 18.222], [0.495, 8.194, 20.015], [10.397, 9.919, 24.279], [9.726, 1.345, 23.926], [9.162, 4.135, 18.864], [0.131, 8.157, 22.186], [8.293, 4.989, 14.612], [9.493, 4.682, 23.793], [1.007, 2.793, 20.312], [1.438, 6.391, 20.535], [0.15, 4.721, 22.094], [5.771, 4.558, 15.184], [0.022, 1.215, 22.191], [2.986, 6.549, 24.163], [7.914, 4.497, 22.609], [4.548, 0.278, 17.226], [0.49, 3.008, 24.072], [8.359, 6.374, 24.254], [6.646, 9.953, 22.553], [4.102, 4.619, 17.083], [3.736, 9.148, 16.304], [5.281, 4.975, 22.13], [2.15, 4.848, 16.098], [5.454, 1.292, 22.317], [5.818, 8.183, 19.919], [4.129, 8.231, 23.674], [1.819, 3.004, 22.547], [6.04, 1.81, 20.162], [2.642, 8.258, 22.26], [1.53, 9.954, 22.629], [9.62, 6.627, 19.441], [4.181, 1.045, 23.927], [3.438, 7.74, 17.767], [9.186, 9.223, 14.84], [9.551, 8.024, 23.831], [0.299, 6.434, 24.135], [5.385, 8.192, 21.993], [2.719, 4.796, 22.319], [9.49, 9.549, 19.544], [5.707, 1.735, 24.934], [4.897, 4.766, 20.191], [6.399, 10.142, 20.555], [8.576, 2.954, 24.635], [6.855, 6.323, 22.736], [1.61, 2.417, 18.047], [7.965, 0.864, 23.205], [1.18, 10.089, 20.647], [4.248, 4.932, 23.828], [7.822, 5.635, 19.016], [4.766, 9.235, 18.592], [4.849, 1.025, 15.336], [10.267, 1.566, 18.207], [3.405, 3.009, 23.997], [4.297, 2.919, 20.248], [6.875, 6.389, 20.682], [1.831, 2.867, 16.196], [5.478, 6.761, 24.11], [2.659, 1.14, 22.405], [1.612, 6.458, 22.565], [8.133, 1.965, 17.747], [3.065, 1.114, 18.089], [5.937, 4.287, 24.614], [5.063, 6.77, 16.228], [0.325, 4.783, 19.842], [2.3, 6.844, 16.399], [10.092, 0.902, 20.128], [6.766, 2.802, 23.695], [3.048, 5.331, 14.411], [7.103, 7.575, 18.532], [0.823, 8.896, 14.041], [3.894, 4.602, 12.481], [6.184, 9.025, 11.944], [9.382, 2.597, 12.775], [1.891, 8.332, 18.725], [4.249, 0.939, 13.911], [0.475, 9.101, 16.624], [0.176, 9.717, 15.313], [1.56, 4.479, 18.279], [8.166, 1.642, 19.927], [0.85, 1.643, 13.069], [5.485, 0.892, 12.928], [5.353, 5.304, 16.521], [7.701, 2.877, 16.005], [8.693, 8.727, 17.444], [6.53, 5.118, 17.48], [0.346, 0.68, 15.185], [3.353, 7.777, 14.39], [9.465, 5.782, 15.208], [3.425, 10.172, 13.72], [6.616, 3.896, 19.82], [0.184, 4.924, 15.383]]}, "structure_after_r2SCAN": {"cell_angstrom": [10.5, 10.5, 30.0], "elements": "Si Si O O Si O Si O Si Si O O O O O O Si O O Si O O Si O O O O O Si O O O O Si O O Si Si O O Si O Si Si O O Si Si O O O O O O Si O O O O O O O Si O O Si O Si Si O O Si O O O O O O Hf O Hf O O O Hf O O O O O O O Hf O O Hf O O O Hf O Hf Hf Hf Hf O Hf O Hf Hf O Hf O O O O O Hf O O Hf Hf O O Hf Hf O O O O O O O O O Hf Hf O O O Hf O Hf Hf O O O Nd O O O P O P O O Nd O P O Nd O O Nd P O O O", "tags": "010100001110000111011110010011111110011000011100010101100011100111101110222111122111211111221222111121221221211221212112212121111211122211211112111111111111111111111111", "positions_angstrom": [[4.026, 0.804, 6.035], [7.903, 3.256, 12.059], [7.85, 9.579, 5.189], [8.038, 6.241, 9.66], [6.425, 9.243, 5.946], [7.815, 1.216, 8.403], [9.622, 6.257, 5.864], [5.628, 2.714, 8.682], [5.123, 7.876, 11.18], [2.519, 2.226, 10.592], [8.412, 6.443, 16.332], [0.784, 2.546, 5.344], [5.471, 4.987, 5.395], [0.204, 5.222, 5.164], [9.85, 6.064, 7.483], [5.802, 7.52, 9.73], [6.727, 1.818, 9.467], [3.867, 8.789, 10.724], [6.724, 6.075, 7.456], [6.55, 6.253, 9.071], [10.05, 4.53, 9.52], [3.751, 3.34, 10.211], [9.159, 5.474, 10.525], [9.876, 7.841, 5.517], [8.093, 5.905, 5.354], [8.909, 6.74, 13.844], [2.8, 4.302, 5.283], [1.184, 4.244, 7.357], [9.461, 8.195, 13.446], [5.923, 0.622, 10.248], [1.428, 6.314, 9.23], [1.948, 1.993, 9.117], [7.314, 0.138, 16.674], [4.678, 3.931, 8.971], [5.562, 5.075, 9.666], [3.598, 0.368, 7.568], [8.024, 10.09, 8.312], [1.278, 6.829, 10.815], [2.306, 6.124, 11.789], [4.524, 2.376, 5.879], [1.084, 0.961, 5.647], [5.212, 10.276, 5.562], [9.383, 9.387, 5.759], [9.04, 10.124, 11.293], [8.352, 4.774, 11.718], [2.776, 0.67, 11.127], [1.238, 4.073, 5.745], [2.177, 0.593, 8.357], [4.113, 4.438, 7.536], [6.509, 3.296, 12.99], [6.049, 7.687, 5.548], [4.773, 6.741, 12.279], [2.629, 0.649, 5.166], [8.486, 9.682, 9.811], [6.63, 3.655, 14.573], [6.734, 9.429, 7.549], [9.28, 9.691, 7.364], [1.032, 0.646, 7.235], [7.475, 2.695, 10.595], [1.789, 3.106, 11.689], [1.415, 8.442, 11.228], [10.432, 10.447, 5.066], [4.257, 4.004, 5.978], [7.791, 0.376, 12.05], [10.237, 6.471, 11.21], [2.478, 9.576, 10.693], [1.932, 9.764, 9.192], [0.467, 5.274, 8.377], [6.254, 0.024, 11.734], [10.379, 0.415, 11.568], [9.08, 8.642, 12.012], [6.55, 6.152, 5.862], [4.726, 9.44, 23.814], [7.192, 8.021, 22.472], [2.176, 9.564, 23.928], [3.239, 1.9, 13.535], [3.877, 6.391, 18.972], [5.344, 1.231, 17.988], [-0.138, 7.891, 19.708], [9.699, 9.592, 23.971], [9.028, 1.017, 23.618], [8.549, 3.885, 18.42], [-0.57, 7.829, 21.874], [7.624, 4.927, 14.561], [8.795, 4.355, 23.485], [0.291, 2.461, 19.956], [0.784, 6.053, 20.237], [-0.55, 4.381, 21.777], [5.131, 4.353, 14.834], [-0.677, 0.91, 21.882], [2.288, 6.222, 23.855], [7.216, 4.169, 22.301], [3.877, 0.04, 16.968], [-0.208, 2.68, 23.764], [7.661, 6.047, 23.946], [5.948, 9.626, 22.245], [3.492, 4.445, 16.784], [3.035, 8.965, 16.019], [4.595, 4.68, 21.814], [1.537, 4.738, 15.822], [4.756, 0.965, 22.009], [5.214, 7.914, 19.587], [3.431, 7.904, 23.366], [1.121, 2.676, 22.239], [5.427, 1.53, 19.9], [1.944, 7.931, 21.952], [0.832, 9.627, 22.321], [9.003, 6.304, 19.225], [3.483, 0.717, 23.619], [2.837, 7.522, 17.446], [8.994, 9.296, 14.628], [8.853, 7.696, 23.523], [-0.399, 6.107, 23.827], [4.695, 7.886, 21.67], [2.021, 4.469, 22.011], [8.901, 9.267, 19.14], [5.009, 1.408, 24.626], [4.364, 4.518, 19.829], [5.774, 9.857, 20.257], [7.878, 2.627, 24.327], [6.157, 5.996, 22.428], [0.85, 2.174, 17.521], [7.267, 0.537, 22.897], [0.499, 9.788, 20.352], [3.55, 4.604, 23.52], [7.248, 5.442, 18.638], [4.163, 8.994, 18.282], [4.583, 0.626, 15.175], [9.554, 1.296, 17.832], [2.707, 2.681, 23.689], [3.74, 2.686, 19.981], [6.198, 6.057, 20.337], [1.004, 2.748, 15.667], [4.78, 6.433, 23.802], [1.961, 0.813, 22.097], [0.914, 6.131, 22.257], [7.432, 1.808, 17.487], [2.338, 0.957, 17.673], [5.239, 3.96, 24.306], [4.437, 6.581, 15.837], [-0.314, 4.47, 19.518], [1.685, 6.68, 16.069], [9.471, 0.652, 19.788], [6.068, 2.474, 23.387], [2.516, 5.028, 14.178], [6.597, 7.427, 18.261], [0.537, 8.362, 14.067], [3.788, 4.5, 12.449], [6.116, 8.939, 11.907], [9.038, 2.65, 12.945], [1.37, 7.996, 18.553], [4.035, 0.623, 13.728], [-0.071, 8.906, 16.608], [0.02, 9.425, 15.219], [0.949, 4.182, 17.945], [7.553, 1.377, 19.674], [0.596, 1.891, 13.261], [5.315, 0.778, 12.819], [4.722, 5.12, 16.174], [7.045, 2.705, 15.759], [8.094, 8.674, 17.092], [5.916, 4.98, 17.104], [0.651, 0.249, 14.977], [2.962, 7.533, 14.029], [8.806, 5.748, 15.058], [3.337, 9.809, 13.403], [6.051, 3.622, 19.394], [-0.432, 4.944, 15.138]]}, "notes_on_the_results": {"known_limit": "Where our DFT code holds a lanthanide's 4f shell in the core, it uses pslibrary's PAW files with an added f projector. That projector was set by agreement with VASP, so a repeat in VASP isn't wholly independent. "}, "run_times": ["melt and quench of 2 cells with the learned potential PET-MAD, 64 runs (168 atoms): 2,090 to 5,038 s each on 4 vCPUs (AMD EPYC, Intel Xeon).", "r²SCAN relaxation in our DFT code, 128 runs (168 atoms): 156 to 801 s each on 16 vCPUs (AMD EPYC, Intel Xeon).", "HSE06 single point in our DFT code, 4 runs (168 atoms): 459 to 855 s each on 16 vCPUs (AMD EPYC, Intel Xeon)."]}